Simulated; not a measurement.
{"formula": "Cs2Ca2US6", "space_group": "C2/m", "property": "orbital make-up of the electronic states", "method": {"name": "r²SCAN+rVV10, with Löwdin's projections of the states", "program": "our DFT code", "known_error": "In our tests on 61 crystals, our DFT code and VASP agreed within 0.05 eV on a centre and 1 point on a share nine times in ten, but another choice of orbitals often changes a share by 10 to 60% of itself, and typically moves a centre by 0.1 eV, or by 0.3 for an early metal's d and 0.7 for a metal's p."}, "notes": ["Our DFT code projects the states on free atoms' orbitals, made orthogonal by Löwdin's method, and our own script averages over energy, so counts and shares are approximate.", "A shell's centre is the mean energy of the middle 80% of its filled states, over all its element's atoms, and its marks are the means around their 10% and 90% points. Its count includes its share of the bonds, so a formally empty shell has one too.", "Energies are from the valence-band top, and states are counted down to −12 eV, or −17 for Cs 5p, U 6d and S 3p. A shell may have gaps between its marks, so its centre is a mean and needn't be a level. Weight in a distant band can pull a mark far out, and the centre too.", "In reality the 5f states of U are much changed by spin–orbit coupling and by correlation, which are left out, so their figures are only a rough guide.", "The shares of the highest filled and the lowest empty state are means over any states that are degenerate with them. Those within 0.3 eV can differ, since a flatter band nearby can outweigh that state.", "The rest of the states lies in shells that aren't named, such as most elements' outer s, or in no orbital, as between the atoms. Most metals' empty p shells aren't projected on, so their neighbours' counts and shares take in part of that weight.", "The empty d shell of Ca is projected on for the shares, and not for the counts.", "The empty d shell of Cs isn't projected on, so the other atoms' shares take in part of that weight.", "The d shells of Ca and U are wide enough to take in part of the neighbours' states, so their weight in the filled states can be too high.", "These states are calculated without spin–orbit coupling, which would split Cs 5p.", "The remaining notes are on the crystal's structure and ground state.", "The gap in r²SCAN+rVV10 is typically 20 to 30% too narrow, by our tests.", "With spin–orbit coupling a gap in r²SCAN+rVV10 is usually too narrow, so it needn't be nearer the real one than the gap without."], "structure": {"cell": {"a": 6.991, "b": 12.008, "c": 8.471, "beta": 107.08}, "sites": [["Cs", "4g", 0, 0.1742, 0], ["Ca", "4h", 0, 0.3339, 0.5], ["U", "2c", 0, 0, 0.5], ["S", "4i", 0.2394, 0, 0.3215], ["S", "8j", 0.2159, 0.1523, 0.6796]], "relaxed_in": "r²SCAN+rVV10", "starting_structure": "a calculated one from the Alexandria database"}, "values": {"filled_shells": {"Cs 5p": {"electrons_per_atom": 6.0, "centre_eV": -7.64, "lower_mark_eV": -8.1, "upper_mark_eV": -7.3}, "U 6d": {"electrons_per_atom": 2.9, "centre_eV": null, "lower_mark_eV": null, "upper_mark_eV": -1.7}, "U 5f": {"electrons_per_atom": 2.7, "centre_eV": -0.88, "lower_mark_eV": -1.6, "upper_mark_eV": -0.6}, "S 3p": {"electrons_per_atom": 4.8, "centre_eV": -1.26, "lower_mark_eV": -2.4, "upper_mark_eV": -0.4}}, "shares_within_0.3_eV_of_the_valence_band_top_percent": {"S 3p": 93, "Ca 3d": 4, "U 5f": 1, "the rest": 2}, "shares_within_0.3_eV_of_the_conduction_band_bottom_percent": {"U 5f": 99}, "shares_of_the_highest_filled_state_percent": {"S 3p": 96, "Ca 3d": 1, "the rest": 2}, "shares_of_the_lowest_empty_state_percent": {"U 5f": 99, "Ca 3d": 1}}, "ground_state": {"method": "r²SCAN+rVV10", "program": "our DFT code", "energy_above_hull_meV_per_atom": 35, "magnetic_order": "none"}, "notes_on_the_results": {"notes": ["Part of U 6d lies far down, among the s bands, which pull its lower mark down to −11.3 eV, and can pull its centre too, which comes out at −3.99 eV, so neither is given as a value.", "The highest energy at which Cs 5p holds most of the states is −7.27 eV, and the next band begins 4.40 eV above that."]}, "run_times": {"this_property": ["Our DFT code, r²SCAN+rVV10 single point with density of states, 2 runs (11 atoms, 75 k-points, 700-point k-mesh for the density of states): 42 to 46 s each on 16 vCPUs (Intel Xeon).", "Of these, the runs added for the analysis of the shells (methods run: r²SCAN+rVV10) used 11 vCPU-minutes.", "Of these, the runs added for the analysis of the band edges (methods run: r²SCAN+rVV10) used 12 vCPU-minutes.", "A calculation may also rest on runs that weren't added for it."]}}